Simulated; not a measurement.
{"formula": "La2YGaN", "space_group": "P4/mmm", "property": "Bader charges", "method": {"name": "r²SCAN, with Bader's analysis of the density", "program": "our DFT code", "known_error": "In our tests on over 100 crystals, our DFT code's and VASP's mean charges of an element differed by 0.01 e in the median, and by about 0.3 e at most, in perchlorates, where our DFT code's match a calculation with all the electrons."}, "notes": ["A Bader charge is not an oxidation state: in a salt it's usually smaller, and in an alloy it also counts how the atoms share the space.", "Our own script averages the atoms' charges, and gives any maximum of the density on a bond between two like atoms of a non-metal or metalloid to those atoms.", "Electrons between the atoms, as in an electride, count as an atom's unless the density has a maximum there."], "structure": {"cell": {"a": 5.065, "c": 4.783}, "sites": [["La", "2e", 0, 0.5, 0.5], ["Y", "1a", 0, 0, 0], ["Ga", "1c", 0.5, 0.5, 0], ["N", "1b", 0, 0, 0.5]], "relaxed_in": "r²SCAN", "starting_structure": "a calculated one from the Alexandria database"}, "values": {"mean_charges_e": {"La": 1.25, "Y": 1.45, "Ga": -2.02, "N": -1.95}, "mean_basin_volumes_Å3": {"La": 24.5, "Y": 19.0, "Ga": 39.8, "N": 15.0}}, "ground_state": {"method": "r²SCAN", "program": "our DFT code", "energy_above_hull_meV_per_atom": 108, "magnetic_order": "none"}, "run_times": {"this_property": ["Our DFT code, r²SCAN single point with Bader charges (5 atoms, 686 k-points): 12 s on 4 vCPUs (Intel Xeon)."]}}